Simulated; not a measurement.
{"formula": "PmCoH6", "space_group": "R-3m", "property": "effective masses", "method": {"name": "r²SCAN without spin–orbit coupling or phonons, as the bare bands' conductivity masses, averaged over each edge's carriers at 300 K", "program": "Our DFT code and BoltzTraP2 26.3.1"}, "notes": ["A carrier's mass is the harmonic mean over directions.", "The distance to the next band is the least at one k-point, among the states within 0.1 eV of the edge.", "Real 4f levels, which are left out, can lie within the gap, and then take the place of a band edge.", "Coordinates of k are in the reciprocal axes of the conventional cell.", "The remaining notes are on the crystal's structure and ground state.", "Pm is calculated as trivalent, with its 4f electrons held in the core, so their moment and levels are left out. Its PAW file is pslibrary's, regenerated with an added f projector that was set by agreement with VASP.", "The gap in r²SCAN is usually too narrow, but the 4f levels that are left out, above all Pr's and Tb's, can really lie inside a wide gap, and make the real one narrower still."], "caution": "Some of these results are doubtful; see the notes after them.", "values": {"electron_mass_mₑ": 0.67, "electron_masses_by_direction_mₑ": {"in the ab plane": 0.66, "along c": 0.69}, "electron_density_of_states_mass_mₑ": 2.2, "effective_density_of_conduction_states_at_300_K_per_cm3": 8.2e+19, "conduction_bottom_at": "zone-boundary point k = (0, 0.5, 1)", "distance_to_the_next_conduction_band_eV": 2.62, "hole_mass_mₑ": 7.1, "hole_masses_by_direction_mₑ": {"in the ab plane": 6.9, "along c": 7.5}, "hole_density_of_states_mass_mₑ": 24, "effective_density_of_valence_states_at_300_K_per_cm3": 3e+21, "valence_top_at": "near k = (0, 0.22, 0.78)", "distance_to_the_next_valence_band_eV": 0.0}, "structure": {"cell": {"a": 4.405, "c": 11.205}, "sites": [["Pm", "3a", 0, 0, 0], ["Co", "3b", 0, 0, 0.5], ["H", "18h", 0.1679, 0.8321, 0.2404]], "relaxed_in": "r²SCAN", "starting_structure": "a calculated one from the Alexandria database"}, "ground_state": {"method": "r²SCAN", "program": "our DFT code", "energy_above_hull_meV_per_atom": 0, "magnetic_order_without_4f_moments": "none"}, "notes_on_the_results": {"notes": ["HSE06 puts the valence top at Γ, so the holes' masses may differ from these."], "on_the_method": {"known_error": "We have no test on bands as narrow as its holes', whose masses depend strongly on the functional, and whose real carriers often hop as small polarons."}}, "run_times": {"this_property": ["Our DFT code, r²SCAN single point with band energies, 6 runs (8 atoms, 5×5×5 k-mesh): from 5 s (bands at 1 k-point) to 11 s (bands at 320 k-points) on 4 vCPUs (Intel Xeon), summing to 57 s.", "BoltzTraP2, band interpolation and Boltzmann transport (8 atoms, 4 bands, 618 irreducible k-points): 10 s on 4 vCPUs (AMD EPYC).", "Together these used 4.5 vCPU-minutes."]}}